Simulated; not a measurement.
{"material": "amorphous SiO₂/largely crystalline HfO₂ with an oxide layer of 75% Nb and 25% Mg", "family": "dipole layers between amorphous silica and largely crystalline hafnia", "design": {"dopant": "Mg", "codopant": "Nb", "share": 75}, "added_cations_1e14_per_cm2": {"Mg": 1.81, "Nb": 5.44}, "method": "Learned potentials made this structure. NEP89 quenched the two films, and PET-MAD relaxed them, and then, with every mass set to 25 u, melted the middle of the stack at 5000 K, held it at 3200 K for 4.5 ps, cooled it to 1400 K in 9 ps and then to 100 K, and relaxed it. r²SCAN at 500 eV (PAW, Γ point, dipole correction) then relaxed it for up to 12 steps, towards 0.12 eV/Å. Atoms tagged 0 stayed where the potentials put them, and those tagged 2 moved as one body. The undoped stacks' and crystalline oxides' values were calculated beforehand in the DFT code, with the same PAW files. A threshold shift is the vacuum step of a blank, which is the same stack with a layer of HfO₂, less this stack's.", "check_against_measurements": "This method missed its check: for six elements, differences between mean shifts were 0.32 V off, where 0.25 was allowed and predicting no change gives 0.44. That supports a large change's direction, and not its size. The other quantities are unchecked. No measured shift was compared for Nb.", "limits": "There is no silicon channel, gate metal or fixed charge, and the layer was put at the interface by hand. The potentials have no explicit long-range electrostatics. PET-MAD's energies favour large dipoles more than r²SCAN's do, so it probably exaggerates differences between layers. The slab's free faces can set its gap. The melt's height is fixed by an assumed volume for each oxide, which the added thickness mostly repeats.", "note": "This is one small glass. Its step scatters from glass to glass by 0.6 to 1.2 V, depending on the layer, so only the mean of many is a prediction. A state's shares are as the DFT code divides it among the atoms, and another division would give other shares.", "zero_of_the_shifts": "The blank only adds HfO₂ to HfO₂, which should shift nothing, yet its vacuum step lies 0.26 ± 0.05 V from that of the stack with no layer, for an unknown cause. So the zero of these shifts is unsure by about that much, and those from the blank were mostly more negative than the measured ones. This layer's mean shift is negative from the blank and positive from the stack with no layer, so the calculation doesn't show which way it moves a threshold.", "threshold_shift_of_all_cells_V": {"mean": -0.23, "standard_error": 0.07, "cells": 128, "mean_from_the_stack_with_no_layer": 0.035}, "r2SCAN": {"vacuum_step_hafnia_less_silica_eV": -1.78, "slab_gap_eV": 3.269, "highest_filled_state_shares": {"Si": 0.03, "O": 0.95, "Hf": 0.0, "Mg": 0.01, "Nb": 0.01}, "lowest_empty_state_shares": {"Si": 0.0, "O": 0.33, "Hf": 0.07, "Mg": 0.0, "Nb": 0.6}, "threshold_shift_V": -0.241, "largest_force_left_eV_per_angstrom": 0.102, "dopants": {"Mg": {"effective_coordination_number": 3.76, "oxygen_bond_angstrom": 2.007, "share_of_its_oxygens_on_Si": 0.38, "share_of_its_oxygens_on_Hf": 0.5}, "Nb": {"effective_coordination_number": 4.78, "oxygen_bond_angstrom": 1.918, "share_of_its_oxygens_on_Si": 0.2, "share_of_its_oxygens_on_Hf": 0.56}}, "Si_O_Si_bridges": 42, "oxygens_on_one_Si": 12, "O_O_bonds": 0}, "structure_from_the_learned_potentials": {"cell_angstrom": [10.5, 10.5, 29.0], "elements": "Si O O Si O O Si O O O O O O O O O O O Si Si O Si O O O O Si Si O O Si O O Si Si O Si O Si Si O O O O Si Si O O O O O O O Si Si O O O Si Si Si O O Si O O O Si O O O Si O Hf Hf O Hf O O O Hf O O Hf O O O O O O Hf Hf Hf O O O O Hf O Hf Hf O O Hf Hf O O Hf O Hf Hf O Hf O Hf O Hf O O O O O Hf O O Hf O O O Hf O O O O O O O O O O O Hf O Hf Mg O O Nb O O O O Nb O O Nb O Nb O Mg Nb O O O O O Nb O O", "tags": "1101100101110010011011110110010001000101000001111001001000110110100010101112221221122122211212112222111212211222211211112211221211212112212211121111111111111111111111111", "positions_angstrom": [[3.312, 8.289, 12.59], [3.302, 6.644, 9.657], [6.627, 9.704, 5.248], [6.871, 0.47, 13.865], [4.84, 5.309, 11.165], [6.718, 4.893, 7.442], [4.509, 2.993, 8.155], [5.9, 2.887, 8.97], [7.6, 8.615, 7.54], [7.906, 1.961, 18.229], [2.156, 4.515, 10.763], [6.644, 8.892, 10.111], [5.556, 5.339, 5.105], [1.045, 4.351, 5.766], [3.816, 9.899, 9.753], [8.348, 3.036, 8.105], [1.243, 9.675, 5.379], [7.25, 4.753, 10.097], [9.796, 6.423, 10.215], [0.204, 8.68, 6.155], [2.874, 6.737, 12.26], [6.36, 8.598, 11.702], [2.337, 9.316, 11.815], [9.533, 5.778, 11.639], [4.457, 6.346, 7.224], [4.795, 8.505, 12.03], [3.276, 5.761, 11.029], [7.862, 9.688, 6.325], [9.864, 2.401, 6.068], [0.259, 3.021, 10.817], [4.021, 10.445, 8.265], [7.293, 3.114, 5.657], [2.915, 6.08, 5.132], [0.82, 3.919, 9.59], [3.371, 5.82, 8.287], [4.822, 3.277, 6.576], [7.117, 3.914, 8.686], [9.074, 9.578, 9.558], [1.555, 5.878, 6.021], [6.452, 5.485, 11.361], [3.652, 4.265, 8.704], [3.831, 10.454, 5.144], [1.917, 5.953, 7.602], [3.85, 1.557, 8.354], [6.113, 4.17, 6.103], [2.489, 10.364, 10.609], [8.482, 7.034, 9.426], [6.842, 6.998, 11.809], [2.614, 1.42, 10.972], [1.891, 1.73, 5.997], [5.171, 9.845, 7.283], [1.098, 10.253, 9.808], [8.015, 0.734, 6.813], [0.844, 2.901, 6.502], [3.198, 5.412, 15.717], [9.223, 9.119, 5.647], [2.683, 10.059, 7.429], [0.941, 3.118, 8.115], [0.11, 9.091, 9.347], [7.899, 8.527, 9.143], [2.395, 0.167, 5.942], [10.422, 5.214, 9.271], [10.487, 7.294, 16.639], [8.362, 2.306, 6.634], [0.347, 7.691, 10.148], [4.749, 7.971, 5.225], [0.517, 7.113, 5.764], [4.431, 6.442, 5.61], [3.661, 3.433, 12.887], [0.293, 8.938, 7.762], [3.206, 8.784, 14.128], [5.069, 9.499, 5.684], [0.046, 9.481, 18.123], [6.518, 2.052, 19.78], [4.137, 0.309, 18.232], [3.766, 9.088, 22.076], [4.883, 7.339, 22.365], [6.248, 0.336, 23.837], [7.914, 9.414, 17.997], [3.764, 5.593, 22.076], [4.881, 0.338, 22.362], [0.077, 5.036, 18.001], [9.277, 0.485, 16.496], [7.547, 9.082, 23.465], [3.766, 2.09, 22.074], [7.673, 5.116, 17.769], [9.016, 5.585, 22.077], [6.292, 2.082, 21.879], [8.691, 0.332, 23.887], [7.588, 7.242, 19.739], [6.662, 8.986, 19.713], [2.298, 9.086, 23.469], [0.935, 5.611, 19.75], [3.442, 3.84, 23.889], [0.091, 2.911, 13.481], [5.24, 2.105, 18.163], [8.691, 3.831, 23.886], [4.881, 3.841, 22.362], [8.696, 7.334, 23.893], [7.543, 2.081, 23.463], [10.471, 5.457, 16.003], [10.415, 7.329, 20.26], [7.837, 0.288, 20.071], [2.295, 2.088, 23.464], [1.933, 2.65, 12.305], [0.999, 3.839, 23.838], [9.018, 9.082, 22.076], [1.109, 8.9, 19.712], [4.917, 5.541, 18.456], [10.135, 7.334, 22.368], [10.131, 3.833, 22.363], [1.046, 9.077, 21.885], [7.546, 5.583, 23.465], [0.129, 0.309, 20.212], [3.992, 7.427, 18.336], [3.447, 7.341, 23.895], [1.175, 2.232, 19.817], [0.665, 9.408, 14.881], [8.381, 8.584, 15.305], [2.908, 9.36, 18.954], [6.294, 9.08, 21.881], [6.254, 7.334, 23.839], [3.916, 3.646, 18.535], [2.295, 4.056, 19.708], [6.249, 3.837, 23.837], [2.295, 5.589, 23.468], [10.37, 2.036, 18.372], [1.042, 2.082, 21.881], [5.137, 3.706, 20.259], [9.047, 3.651, 18.45], [6.293, 5.584, 21.88], [7.647, 3.859, 19.937], [1.044, 5.582, 21.883], [10.28, 3.829, 20.237], [5.346, 9.035, 18.016], [3.442, 0.34, 23.887], [9.015, 2.081, 22.073], [9.507, 3.458, 16.199], [1.004, 7.333, 23.844], [1.0, 0.338, 23.838], [5.214, 0.319, 20.122], [6.507, 5.607, 19.749], [5.093, 7.438, 20.196], [10.132, 0.333, 22.363], [9.546, 3.96, 12.127], [8.696, 5.725, 15.053], [2.512, 1.116, 13.541], [5.353, 3.635, 13.702], [6.953, 9.808, 12.633], [1.0, 1.367, 15.525], [2.804, 1.721, 18.847], [3.339, 6.798, 16.578], [7.117, 5.463, 15.99], [5.947, 1.84, 13.45], [6.73, 4.478, 12.64], [9.842, 1.941, 15.106], [6.366, 3.824, 15.368], [9.092, 0.358, 18.537], [6.226, 7.002, 16.181], [6.678, 8.949, 16.314], [9.854, 9.01, 16.154], [2.255, 7.015, 19.294], [3.379, 0.136, 16.369], [6.217, 10.386, 15.172], [8.39, 1.16, 14.041], [1.682, 5.35, 15.077], [2.347, 10.375, 14.857], [4.376, 5.166, 14.624], [3.236, 4.164, 16.781]]}, "structure_after_r2SCAN": {"cell_angstrom": [10.5, 10.5, 29.0], "elements": "Si O O Si O O Si O O O O O O O O O O O Si Si O Si O O O O Si Si O O Si O O Si Si O Si O Si Si O O O O Si Si O O O O O O O Si Si O O O Si Si Si O O Si O O O Si O O O Si O Hf Hf O Hf O O O Hf O O Hf O O O O O O Hf Hf Hf O O O O Hf O Hf Hf O O Hf Hf O O Hf O Hf Hf O Hf O Hf O Hf O O O O O Hf O O Hf O O O Hf O O O O O O O O O O O Hf O Hf Mg O O Nb O O O O Nb O O Nb O Nb O Mg Nb O O O O O Nb O O", "tags": "1101100101110010011011110110010001000101000001111001001000110110100010101112221221122122211212112222111212211222211211112211221211212112212211121111111111111111111111111", "positions_angstrom": [[3.305, 8.04, 12.521], [3.31, 6.573, 9.697], [6.627, 9.704, 5.248], [6.872, -0.0, 13.826], [4.83, 5.111, 11.153], [6.718, 4.893, 7.442], [4.509, 2.993, 8.155], [5.894, 2.896, 8.976], [7.6, 8.615, 7.54], [8.09, 1.245, 18.047], [2.156, 4.36, 10.726], [6.602, 8.612, 10.061], [5.556, 5.339, 5.105], [1.045, 4.351, 5.766], [3.823, 9.838, 9.732], [8.348, 3.036, 8.105], [1.243, 9.675, 5.379], [7.29, 4.709, 10.077], [9.802, 6.321, 10.215], [0.204, 8.68, 6.155], [2.821, 6.497, 12.256], [6.329, 8.275, 11.632], [2.363, 9.142, 11.797], [9.552, 5.675, 11.641], [4.457, 6.346, 7.224], [4.757, 8.199, 11.881], [3.276, 5.585, 10.996], [7.862, 9.688, 6.325], [9.864, 2.401, 6.068], [0.222, 2.942, 10.861], [4.021, 10.445, 8.265], [7.293, 3.114, 5.657], [2.915, 6.08, 5.132], [0.803, 3.83, 9.625], [3.371, 5.82, 8.287], [4.822, 3.277, 6.576], [7.117, 3.914, 8.686], [9.041, 9.456, 9.597], [1.555, 5.878, 6.021], [6.435, 5.246, 11.363], [3.652, 4.265, 8.704], [3.831, 10.454, 5.144], [1.917, 5.953, 7.602], [3.85, 1.557, 8.354], [6.113, 4.17, 6.103], [2.481, 10.211, 10.598], [8.515, 6.917, 9.366], [6.841, 6.725, 11.856], [2.547, 1.274, 10.945], [1.891, 1.73, 5.997], [5.171, 9.845, 7.283], [1.075, 10.126, 9.839], [8.015, 0.734, 6.813], [0.844, 2.901, 6.502], [3.329, 4.709, 15.537], [9.223, 9.119, 5.647], [2.683, 10.059, 7.429], [0.941, 3.118, 8.115], [0.079, 8.99, 9.351], [7.898, 8.398, 9.119], [2.395, 0.167, 5.942], [10.434, 5.129, 9.277], [10.7, 6.615, 16.204], [8.362, 2.306, 6.634], [0.343, 7.592, 10.137], [4.749, 7.971, 5.225], [0.517, 7.113, 5.764], [4.431, 6.442, 5.61], [3.784, 3.07, 12.646], [0.293, 8.938, 7.762], [3.291, 8.487, 14.064], [5.069, 9.499, 5.684], [0.202, 8.723, 17.851], [6.686, 1.313, 19.545], [4.322, -0.423, 17.985], [3.961, 8.328, 21.831], [5.078, 6.579, 22.12], [6.443, -0.424, 23.592], [8.087, 8.673, 17.777], [3.96, 4.833, 21.831], [5.076, -0.422, 22.117], [0.234, 4.37, 17.753], [9.385, -0.197, 16.304], [7.742, 8.322, 23.22], [3.961, 1.33, 21.829], [7.843, 4.466, 17.596], [9.211, 4.825, 21.832], [6.488, 1.322, 21.634], [8.886, -0.428, 23.642], [7.752, 6.516, 19.539], [6.841, 8.253, 19.471], [2.493, 8.326, 23.224], [1.116, 4.875, 19.506], [3.637, 3.08, 23.644], [0.035, 2.594, 13.503], [5.43, 1.364, 17.92], [8.886, 3.07, 23.641], [5.076, 3.081, 22.117], [8.891, 6.574, 23.648], [7.738, 1.321, 23.218], [10.645, 4.751, 15.745], [10.583, 6.584, 20.012], [8.023, -0.457, 19.852], [2.49, 1.328, 23.219], [1.907, 2.477, 12.282], [1.194, 3.079, 23.593], [9.213, 8.322, 21.831], [1.269, 8.15, 19.45], [5.075, 4.8, 18.216], [10.33, 6.574, 22.123], [10.326, 3.073, 22.118], [1.242, 8.317, 21.64], [7.741, 4.823, 23.22], [0.293, -0.448, 19.951], [4.147, 6.707, 18.132], [3.642, 6.581, 23.65], [1.362, 1.497, 19.572], [0.731, 9.012, 14.612], [8.52, 7.945, 15.036], [3.064, 8.619, 18.667], [6.489, 8.32, 21.636], [6.449, 6.574, 23.594], [4.1, 2.898, 18.292], [2.454, 3.319, 19.411], [6.444, 3.077, 23.592], [2.49, 4.829, 23.223], [10.551, 1.322, 18.137], [1.238, 1.322, 21.636], [5.303, 2.959, 20.016], [9.208, 2.953, 18.26], [6.489, 4.824, 21.635], [7.806, 3.131, 19.733], [1.239, 4.822, 21.638], [10.462, 3.1, 20.002], [5.506, 8.299, 17.765], [3.637, -0.42, 23.642], [9.21, 1.321, 21.828], [9.437, 2.845, 16.104], [1.199, 6.573, 23.599], [1.195, -0.422, 23.593], [5.4, -0.436, 19.885], [6.672, 4.878, 19.502], [5.264, 6.689, 19.954], [10.327, -0.427, 22.118], [9.496, 3.883, 12.262], [8.899, 4.99, 14.73], [2.531, 0.925, 13.481], [5.427, 3.144, 13.508], [6.961, 9.413, 12.58], [1.014, 0.923, 15.44], [3.033, 0.967, 18.724], [3.404, 6.075, 16.414], [7.347, 4.788, 15.788], [5.929, 1.314, 13.36], [6.791, 4.1, 12.505], [9.83, 1.401, 14.973], [6.49, 3.233, 15.188], [9.272, -0.366, 18.318], [6.43, 6.31, 15.921], [6.841, 8.275, 16.087], [10.01, 8.362, 15.861], [2.43, 6.292, 19.108], [3.426, -0.26, 16.204], [6.316, 9.857, 15.155], [8.392, 0.668, 13.939], [1.857, 4.564, 14.808], [2.375, 10.086, 14.705], [4.532, 4.616, 14.465], [3.416, 3.409, 16.526]]}, "run_times": ["melt and quench of 2 cells with the learned potential PET-MAD, 64 runs (169 atoms): 3,470 to 7,090 s each on 4 vCPUs (AMD EPYC, Intel Xeon).", "r²SCAN relaxation, 128 runs (169 atoms): 114 to 1,054 s each on 16 vCPUs (AMD EPYC, Intel Xeon).", "HSE06 single point, 4 runs (169 atoms): 475 to 845 s each on 16 vCPUs (AMD EPYC, Intel Xeon)."]}